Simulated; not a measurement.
{"formula": "Pd6PtZn2", "space_group": "P4_2/mnm", "property": "magnetic ground state among collinear orders", "method": {"name": "r²SCAN", "program": "dft", "known_error": "On metals with no moment on V to Ni or in an f shell in our tests, it told rightly whether a magnet has a net moment or is an antiferromagnet in 4 of 7, gave moments to 7 of 18 that have no magnetic order, and made weak magnets' moments several times too large. Its competing phases and elements may have used any of our builds. Put on one zero, their energies agreed within 0.13 meV per atom in nine of ten, but about one magnetic run in fifty ended in another state."}, "notes": ["The moments are spins alone, and a site's is that within a sphere whose radius is about 0.4 of its atom's shortest bond.", "A label such as Pd1 counts that element's sites, in the structure's order.", "The values with spin–orbit coupling rest on a further run, with no atom moved and the spins started along c. All the others leave it out."], "caution": "Some of these results are doubtful; see the notes after them.", "structure": {"cell": {"a": 8.169, "c": 3.943}, "sites": [["Pd", "4f", 0.3352, 0.3352, 0], ["Pd", "8i", 0.0017, 0.6684, 0], ["Pt", "2a", 0, 0, 0], ["Zn", "4g", 0.333, 0.667, 0]], "relaxed_in": "r²SCAN", "starting_structure": "a calculated one from the Alexandria database"}, "values": {"magnetic_order": "ferromagnetic", "kind_of_order_is_decided_in_this_method": false, "net_moment_μB_per_formula_unit": 0.65, "magnetisation_T": 0.058, "site_moments_μB": {"Pd1": 0.11, "Pd2": 0.1, "Pt": 0.1}, "spin_polarisation_at_fermi_level_percent": -40, "with_spin_orbit": {"net_spin_moment_μB_per_formula_unit": 0.58}, "without_it_on_the_same_k_points": {"net_spin_moment_μB_per_formula_unit": 0.81}, "list_of_orders": [{"order": "parallel spins", "energy_meV_per_magnetic_atom": 0}, {"order": "no moments", "energy_meV_per_magnetic_atom": 1.5}]}, "ground_state": {"method": "r²SCAN", "program": "dft", "energy_above_hull_meV_per_atom": 18}, "notes_on_the_results": {"notes": ["By their coarse meshes of k-points, the list's energies can be several meV off.", "The polarisation is averaged over about 0.1 eV, and is negative since it favours the minority spin.", "The magnetic order is undecided, since the lowest states are too close to rank with confidence. One of them has no moments, and the values are for another. DFT often gives a metal weak moments that the real one lacks, so this one's may not be real.", "This is the lowest state found from nine collinear starts. The list's distances and energies, per Pd or Pt atom, are from rougher runs with fewer k-points, on the structure relaxed from parallel spins. With the two compared states relaxed and with the full k-points, the best other state lies 1.0 meV per Pd or Pt atom higher."]}}